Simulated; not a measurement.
{"formula": "CaBi2IrO8", "space_group": "Cmmm", "property": "Mössbauer parameters", "of": {"nucleus": "193Ir"}, "method": {"name": "r²SCAN", "program": "dft", "known_error": "These runs use the DFT code's usual PAW data, as the ground state did."}, "notes": ["The hyperfine field rests on the calculated magnetic order, leaves out its orbital and dipolar parts, which can be as large, and isn't given as a value. It has hardly been tested at this nucleus, and may be several times off.", "Spin–orbit coupling is left out, which can move the gradients at and beside Bi and Ir. In our tests it moved some heavy elements' by next to nothing, and Bi's in Bi₂Se₃ by over half.", "The gradients are those of the magnetic state, whose order, uneven filling of the orbitals or slight distortion can give a site a gradient or an asymmetry that the structure's symmetry forbids.", "The gradient at Ir depends on how its open d shell is filled, which spin–orbit coupling, left out here, can change. In our tests on four salts of Fe with nearly degenerate d orbitals, the splittings were mostly 1.6 to 3 times too large.", "The remaining notes are on the crystal's structure and ground state.", "Without a U, r²SCAN can turn an insulating oxide or halide with moments into a metal.", "The magnetic orders were compared without spin–orbit coupling, which is strong on Ir, and can change which is lowest.", "r²SCAN can give a metal moments that are too large, or that the real one lacks, and can choose the wrong order."], "values": {"sites": {"Ir": {"isomer_shift_mm_per_s": 0.08, "quadrupole_splitting_mm_per_s": -2.29, "Vzz_1e21_V_per_m2": -14.9, "asymmetry": 0.05, "Vzz_axis": "along c", "contact_hyperfine_field_T": null}}}, "structure": {"cell": {"a": 6.872, "b": 7.02, "c": 6.799}, "sites": [["Ca", "2a", 0, 0, 0], ["Bi", "4l", 0, 0.5, 0.2518], ["Ir", "2d", 0, 0, 0.5], ["O", "4i", 0, 0.3179, 0], ["O", "4j", 0, 0.2759, 0.5], ["O", "8o", 0.1878, 0, 0.2841]], "relaxed_in": "r²SCAN", "starting_structure": "a calculated one from the Alexandria database"}, "ground_state": {"method": "r²SCAN", "program": "dft", "energy_above_hull_meV_per_atom": 82, "magnetic_order": "antiferromagnetic"}, "notes_on_the_results": {"notes": ["The parameters are for atoms at rest. Velocities are for the γ ray of 73 keV. The splitting has the sign of eQVzz, for the ground level's tabulated quadrupole moment Q of +751 mb (Stone, IAEA, INDC(NDS)-0833, 2021).", "At Ir the calculation gives a contact hyperfine field of size 50.6 T.", "By Löwdin's projections in the DFT code, Ir's d orbitals hold 6.66 electrons, and dxy + dx²−y² − (dxz + dyz)/2 − dz² is −0.13, with z along the axis of Vzz. These counts move charge from anions to cations, so they compare only between sites with like neighbours, and to about 0.03 electron. A positive imbalance makes Vzz more positive, but uneven p orbitals, which aren't counted, often outweigh it.", "The isomer shift is against Ir metal, from the density at the nucleus by a straight line that is fitted to the measured shifts of 7 sites. So few sites make the known error itself unsure, and five of them are complex ions, which we calculated in salts of our own choice.", "The remaining notes are on the crystal's structure and ground state.", "The crystal's relaxation began in space group P2/m with 12 atoms in the primitive cell, and ended within 0.03 Å of the higher symmetry of space group Cmmm.", "We don't give the band gap with spin–orbit coupling, which is in doubt."]}, "run_times": {"this_property": ["r²SCAN single point with electric field gradients (24 atoms, 588 k-points, spin-polarised): 3.3 min on 16 vCPUs (Intel Xeon).", "r²SCAN single point with electric field gradients on a coarser k-mesh as a check (24 atoms, 250 k-points, spin-polarised): 48 s on 16 vCPUs (Intel Xeon).", "r²SCAN single point (24 atoms, 250 k-points, spin-polarised): 1.7 min on 16 vCPUs (AMD EPYC).", "Together these used 94 vCPU-minutes."]}}